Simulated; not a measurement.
{"formula": "C16H10O5", "space_group": "Pc", "property": "orbital make-up of the electronic states", "method": {"name": "r²SCAN+rVV10, with Löwdin's projections of the states", "program": "our DFT code", "known_error": "In our tests on 61 crystals, our DFT code and VASP agreed within 0.05 eV on a centre and 1 point on a share nine times in ten, but another choice of orbitals often changes a share by 10 to 60% of itself, and typically moves a centre by 0.1 eV, or by 0.3 for an early metal's d and 0.7 for a metal's p."}, "notes": ["Our DFT code projects the states on free atoms' orbitals, made orthogonal by Löwdin's method, and our own script averages over energy, so counts and shares are approximate.", "A shell's centre is the mean energy of the middle 80% of its filled states, over all its element's atoms, and its marks are the means around their 10% and 90% points. Its count includes its share of the bonds, so a formally empty shell has one too.", "What a shell has below the lowest energy that is counted, as in the 2s bands of N, O and F, is left out, so its count can be short.", "Energies are from the valence-band top, and states are counted down to −12 eV. A shell may have gaps between its marks, so its centre is a mean and needn't be a level. Weight in a distant band can pull a mark far out, and the centre too.", "The shares of the highest filled and the lowest empty state are means over any states that are degenerate with them. Those within 0.3 eV can differ, since a flatter band nearby can outweigh that state.", "The rest of the states lies in shells that aren't named, such as most elements' outer s, or in no orbital, as between the atoms.", "The remaining notes are on the crystal's structure and ground state.", "In a crystal of molecules, the gap in r²SCAN+rVV10 was typically 35 to 45% narrower than by G₀W₀ in our tests."], "structure": {"cell": {"a": 4.232, "b": 6.433, "c": 22.244, "beta": 99.68}, "sites": [["C", "2a", 0, -0.0032, 0], ["C", "2a", 0.032, 0.4364, 0.7693], ["C", "2a", 0.0485, 0.2658, 0.9258], ["C", "2a", 0.0986, 0.0635, 0.9467], ["C", "2a", 0.1787, 0.2883, 0.8678], ["C", "2a", 0.2592, 0.0503, 0.4031], ["C", "2a", 0.3676, 0.1393, 0.1738], ["C", "2a", 0.4494, 0.3246, 0.1482], ["C", "2a", 0.5012, 0.0864, 0.2336], ["C", "2a", 0.6725, 0.4508, 0.1839], ["C", "2a", 0.7188, 0.2159, 0.2694], ["C", "2a", 0.8036, 0.3975, 0.2431], ["C", "2a", 0.7973, 0.3457, 0.0105], ["C", "2a", 0.8144, 0.3513, 0.6694], ["C", "2a", 0.846, 0.1412, 0.0315], ["C", "2a", 0.8984, 0.4112, 0.9571], ["H", "2a", 0.0418, 0.1607, 0.5168], ["H", "2a", 0.1965, 0.0339, 0.1479], ["H", "2a", 0.2805, 0.5109, 0.281], ["H", "2a", 0.3793, 0.3968, 0.8705], ["H", "2a", 0.3427, 0.3695, 0.1023], ["H", "2a", 0.4302, 0.0569, 0.7526], ["H", "2a", 0.6799, 0.4565, 0.0362], ["H", "2a", 0.8145, 0.176, 0.3162], ["H", "2a", 0.7623, 0.0933, 0.0728], ["H", "2a", 0.8571, 0.4314, 0.4404], ["O", "2a", 0.0204, 0.2869, 0.7205], ["O", "2a", 0.303, 0.0841, 0.8575], ["O", "2a", 0.3449, 0.2292, 0.4028], ["O", "2a", 0.7798, 0.2528, 0.6227], ["O", "2a", 0.9332, 0.3449, 0.8203]], "relaxed_in": "r²SCAN+rVV10", "starting_structure": "a measured one from the Crystallography Open Database"}, "values": {"filled_shells": {"C 2p": {"electrons_per_atom": 2.7, "centre_eV": -4.56, "lower_mark_eV": -9.4, "upper_mark_eV": -0.6}, "H 1s": {"electrons_per_atom": 0.7, "centre_eV": -5.21, "lower_mark_eV": -9.5, "upper_mark_eV": -2.3}, "O 2p": {"electrons_per_atom": 4.5, "centre_eV": -3.59, "lower_mark_eV": -8.2, "upper_mark_eV": -0.7}}, "shares_within_0.3_eV_of_the_valence_band_top_percent": {"C 2p": 87, "O 2p": 11, "H 1s": 1, "the rest": 1}, "shares_within_0.3_eV_of_the_conduction_band_bottom_percent": {"C 2p": 77, "O 2p": 17, "H 1s": 1, "the rest": 4}, "shares_of_the_highest_filled_state_percent": {"C 2p": 86, "O 2p": 12, "H 1s": 1, "the rest": 1}, "shares_of_the_lowest_empty_state_percent": {"C 2p": 77, "O 2p": 17, "H 1s": 1, "the rest": 4}}, "ground_state": {"method": "r²SCAN+rVV10", "program": "our DFT code", "energy_above_hull_meV_per_atom": 245, "magnetic_order": "none"}, "notes_on_the_results": {"notes": ["The remaining notes are on the crystal's structure and ground state.", "Its volume ends 7% smaller than in the measured structure from which it began. The calculation leaves out thermal and zero-point expansion."]}, "run_times": {"this_property": ["Our DFT code, r²SCAN+rVV10 single point with density of states (62 atoms, 72 k-points, 351-point k-mesh for the density of states): 3.0 min on 16 vCPUs (AMD EPYC)."]}}